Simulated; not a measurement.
{"formula": "BiMg2GaO6", "space_group": "R3", "property": "dielectric response", "method": {"name": "r²SCAN perturbation theory, at 0 K", "program": "dft", "known_error": "In our tests of r²SCAN on salts of Pb or Bi, without spin–orbit coupling, the static permittivity was typically 17% from the measured one and up to 68% (12 crystals), and no electronic permittivity under 10 was compared with a measurement."}, "notes": ["r²SCAN can greatly overstate the polar distortion of a salt of Pb or Bi, and the frequencies and the static permittivity may then be well off.", "The indices and the reflectance, at normal incidence, hold well below the gap and above the vibrations, and the polarisability is by Clausius and Mossotti's relation. A single permittivity is a mean over directions, and the single index and the reflectance follow from the mean electronic permittivity. The principal indices are listed lowest first, and the birefringence is their spread.", "Tensors have x along a and y in the plane of a and b, and a Born tensor is that of the atom at its site's listed position, with a row for each direction of the field. An element's sites are numbered in the structure's order.", "The listed frequencies are harmonic, at Γ and transverse, with each degenerate set given once. Stability away from Γ wasn't calculated.", "The static permittivity is for a cell that keeps its shape, so it leaves out any part from a piezoelectric strain.", "The remaining notes are on the crystal's structure and ground state.", "The gap in r²SCAN is typically 20 to 30% too narrow, by our tests."], "caution": "Some of these results are doubtful; see the notes after them.", "structure": {"cell": {"a": 5.212, "c": 13.942}, "sites": [["Bi", "3a", 0, 0, 0], ["Mg", "3a", 0, 0, 0.2085], ["Mg", "3a", 0, 0, 0.7103], ["Ga", "3a", 0, 0, 0.4981], ["O", "9b", 0.0134, 0.6989, 0.1052], ["O", "9b", 0.0416, 0.3741, 0.2682]], "relaxed_in": "r²SCAN", "starting_structure": "a calculated one from the Alexandria database"}, "values": {"static_permittivity": 13.1, "electronic_permittivity": 4.6, "ionic_permittivity": 8.5, "refractive_index": 2.14, "principal_refractive_indices": [2.138, 2.138, 2.155], "birefringence": 0.017, "reflectance_below_the_gap": 0.132, "electronic_polarisability_Å3_per_formula_unit": 14.2, "static_permittivity_tensor": [[11.7, 0, 0], [0, 11.7, 0], [0, 0, 15.9]], "electronic_permittivity_tensor": [[4.57, 0, 0], [0, 4.57, 0], [0, 0, 4.64]], "born_charges_e": [{"site": "Bi", "mean": 4.52, "tensor": [[4.51, -0.61, 0], [0.61, 4.51, 0], [0, 0, 4.55]]}, {"site": "Mg1", "mean": 2.11, "tensor": [[2.04, -0.36, 0], [0.36, 2.04, 0], [0, 0, 2.25]]}, {"site": "Mg2", "mean": 2.02, "tensor": [[2.21, 0.15, 0], [-0.15, 2.21, 0], [0, 0, 1.65]]}, {"site": "Ga", "mean": 3.71, "tensor": [[3.58, 0.89, 0], [-0.89, 3.58, 0], [0, 0, 3.97]]}, {"site": "O1", "mean": -2.04, "tensor": [[-2.1, 0.2, -0.48], [0.23, -1.98, 0.14], [-0.58, 0.12, -2.05]]}, {"site": "O2", "mean": -2.08, "tensor": [[-2.08, -0.13, 0.46], [-0.11, -2.06, 0.18], [0.58, 0.07, -2.09]]}], "infrared_active_frequencies_cm-1": [180, 201, 227, 272, 292, 312, 316, 358, 366, 414, 419, 458, 458, 516, 519, 542, 616, 640], "permittivity_that_each_adds": [0.0, 0.34, 2.09, 1.14, 0.09, 1.07, 0.27, 0.61, 0.01, 0.0, 0.38, 1.73, 0.31, 0.11, 0.0, 0.26, 0.07, 0.0], "other_optical_frequencies_cm-1": [], "highest_polar_longitudinal_frequency_cm-1": 663}, "ground_state": {"method": "r²SCAN", "program": "dft", "energy_above_hull_meV_per_atom": 36, "magnetic_order": "none"}, "notes_on_the_results": {"notes": ["The k-mesh may be coarse for the vibrations. It wasn't refined further, since a small error in their forces would change the static permittivity by under 4%.", "Of the 8.50 that the ions add to the mean permittivity, 2.09 comes from the vibration at 227 cm⁻¹ (kinetic energy 44% O, 33% Ga and 15% Mg), 1.73 from that at 458 cm⁻¹ (78% O and 18% Mg) and 1.14 from that at 272 cm⁻¹ (51% O, 25% Mg and 16% Ga). The lowest vibration that adds 0.1 or more is at 201 cm⁻¹ (50% Ga and 34% Bi), and adds 0.34. The polar vibrations' mean frequency, weighted by what each adds and taken over inverse squares, is 295 cm⁻¹.", "The lowest optical vibration's kinetic energy is 41% Ga, 31% Bi and 23% Mg, and the highest one's 100% O."]}, "run_times": {"this_property": ["r²SCAN DFPT Γ-point phonons, permittivity and Born charges with their ground state (10 atoms, 5×5×5 k-mesh, further k-points of its own for the field's response): 28 s on 16 vCPUs (AMD EPYC)."]}}